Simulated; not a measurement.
{"formula": "GaAs", "space_group": "F-43m", "property": "relaxed structure and ground state", "method": {"name": "RPBE", "program": "dft", "in_general": "The crystal is relaxed with density functional theory in a plane-wave PAW code, using RPBE, a GGA functional, with spin. DFT starts from a learned potential's guess (PET-MAD or PET-OMat) where that lies near the starting structure, and from the starting structure too where the guess goes far. A few collinear magnetic orders are tried wherever a moment survives, and the relaxation keeps the starting symmetry unless such an order lowers it. All this is at 0 K, for perfectly ordered crystals, without zero-point energy, spin–orbit coupling, a Hubbard U or long-range dispersion forces."}, "values": {"volume_Å3_per_atom": 24.45, "density_g_per_cm3": 4.91, "formation_energy_eV_per_atom": -0.331, "band_gap_eV": 0.06, "least_direct_gap_eV": 0.06, "magnetic_order": "none"}, "structure": {"cell": {"a": 5.805}, "sites": [["Ga", "4a", 0, 0, 0], ["As", "4c", 0.25, 0.25, 0.25]], "relaxed_in": "RPBE", "starting_structure": "a measured one from the Crystallography Open Database", "before_relaxation": {"space_group": "F-43m", "cell": {"a": 5.654}, "sites": [["Ga", "4a", 0, 0, 0], ["As", "4c", 0.25, 0.25, 0.25]]}}, "measured": ["Measured at an unlisted temperature: a = 5.654 Å (Wyckoff, Crystal Structures, volume 1, 1963; COD 9008845). The relaxed volume is 8.2% larger."], "notes_on_the_results": {"notes": ["Relaxed GaAs: space group F-43m, 2 atoms in the primitive cell, 24.45 Å³ per atom, 4.91 g/cm³", "Neighbours: Ga has 4 As at 2.51 Å [GaAs₄ tetrahedron]. As has 4 Ga at 2.51 Å.", "Formation energy: −0.331 eV per atom, from α-Ga (space group Cmce) and grey As (space group R-3m).", "Magnetism: no moments survive from a start with parallel spins.", "Band gap (RPBE): 0.06 eV, direct, at Γ."]}, "run_times": {"this_calculation": ["RPBE single point, 3 runs (2 atoms): from 1 s (10×10×10 k-mesh, light settings) to 6 s (6×6×6 k-mesh, spin-polarised) on 4 vCPUs (Intel Xeon), summing to 10 s.", "RPBE relaxation, 3 runs (2 atoms): from 4 s (7×7×7 k-mesh, 5 steps) to 12 s (16×16×16 k-mesh, 3 steps) on 4 vCPUs (Intel Xeon), summing to 22 s.", "RPBE single point with band energies, 3 runs (2 atoms, 1,024 k-points): from 2 s (bands at 2 k-points) to 3 s (bands at 145 k-points) on 4 vCPUs (Intel Xeon), summing to 7 s.", "Together these used 2.6 vCPU-minutes."]}}